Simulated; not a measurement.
{"formula": "La3TiSb5", "space_group": "P6_3/mcm", "property": "phonon-limited electrical resistivity", "method": {"name": "Harmonic phonons and their coupling to the electrons by linear response in r²SCAN, without spin–orbit coupling, and then the Boltzmann equation, whose result our own script scales to the converged plasma energy", "program": "dft", "known_error": "In our tests it gave 0.35 to 1.6 times the measured resistivities of 37 compounds, and typically 0.85 times."}, "notes": ["The mesh of phonons stands for a supercell 13 Å wide. The electrons' smearing of 0.4 eV, with which the phonons were calculated, can hide a weak charge-density wave. For the sums over the Fermi surface, the phonons and their coupling were interpolated onto a much denser mesh.", "The resistivity that is given without an axis is the inverse of the conductivity's mean over directions, the mean free path is a mean too, and the plasma energy a root mean square.", "In our tests on 20 superconductors, λ in r²SCAN was typically 1.5 times the value inferred from experiment."], "caution": "Some of these results are doubtful; see the notes after them.", "structure": {"cell": {"a": 9.566, "c": 6.278}, "sites": [["La", "6g", 0.3819, 0, 0.25], ["Ti", "2b", 0, 0, 0], ["Sb", "4d", "1/3", "2/3", 0], ["Sb", "6g", 0.7518, 0, 0.25]], "relaxed_in": "r²SCAN+rVV10", "starting_structure": "a calculated one from the Materials Project"}, "values": {"resistivity_300K_microohm_cm": 49, "resistivity_by_axis_300K_microohm_cm": {"a": 83, "c": 27}, "resistivity_rise_300K_percent_per_K": 0.35, "resistivity_77K_microohm_cm": 9.5, "resistivity_of_8nm_wire_along_best_of_three_axes_300K_microohm_cm": 37, "current_weighted_mean_free_path_300K_nm": 8.6, "drude_lifetime_300K_fs": 11, "electronic_thermal_conductivity_by_wiedemann_franz_300K_W_per_m_K": 15, "plasma_energy_eV": 3.1, "plasma_energy_by_axis_eV": {"a": 2.0, "c": 4.5}, "root_mean_square_fermi_speed_1e6_m_per_s": 0.53, "states_of_both_spins_at_fermi_level_per_eV_per_atom": 0.36, "electron_phonon_coupling_lambda": 0.36, "transport_electron_phonon_coupling": 0.47, "phonon_energy_below_which_half_of_the_transport_coupling_lies_meV": 12, "phonon_energy_below_which_half_of_the_resistivity_at_77K_lies_meV": 11}, "ground_state": {"method": "r²SCAN+rVV10", "program": "dft", "energy_above_hull_meV_per_atom": 0, "magnetic_order": "none"}, "notes_on_the_results": {"notes": ["The values aren't for the structure given, but for the one to which it relaxes again in r²SCAN without dispersion forces, where its volume is 1.6% larger.", "The density of states is averaged over much less than 0.1 eV, and a mean over that range differs from it.", "In μΩ cm, the resistivity is 1207 times the transport coupling, λ_tr, over the square of the plasma energy in eV, times 0.98 for how fully 300 K excites the phonons, and times 0.84 for the rest: the current favours the states that scatter least, and the bands change within kT of the Fermi level. The rise with temperature and the value at 77 K are by Ziman's formula, which at 77 K lay 10 to 80% above the full Boltzmann equation in our tests.", "The wire is a square one along c, the best of three directions at right angles, whose walls scatter every electron diffusely. Wires in other directions may differ: in our two tests on cubic metals, they gave up to 7% more in NiAl, and about twice as much in ReO₃.", "The mean free path isn't scaled to the converged plasma energy, and its convergence with the mesh for the Fermi surface wasn't checked. With an eighth of the points on the mesh for the Fermi surface, the resistivity comes out 1% higher, and changes by up to 2% along single directions, and the wire's differs by 3%. The full mesh's density of states is within 3% of the converged one. The phonons' own mesh wasn't refined."]}, "run_times": {"this_property": ["r²SCAN single point, 2 runs (18 atoms): 23 s (36 k-points) and 38 s (200 k-points) on 4 vCPUs (Intel Xeon).", "r²SCAN relaxation, 2 runs (18 atoms): 17 s (96 k-points, 6 steps) and 23 s (200 k-points, 4 steps) on 16 vCPUs.", "r²SCAN DFPT electron–phonon coupling with its ground state, Boltzmann resistivity and Eliashberg equations (18 atoms, 6×6×6 k-mesh, 2×2×2 q-mesh, 14×14×14 fine k- and q-mesh): 48 min on 60 vCPUs (Intel Xeon).", "Together these used 49 vCPU-hours."]}}